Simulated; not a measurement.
{"formula": "BiMgAuTe3", "space_group": "P2_1/m", "property": "electric field gradients and quadrupole couplings", "method": {"name": "r²SCAN+rVV10", "program": "dft", "known_error": "These runs use's own PAW data, which differ from the ground state's."}, "notes": ["Spin–orbit coupling is left out, which can move the gradients at and beside Bi, Au and Te. In our tests it moved some heavy elements' by next to nothing, and Bi's in Bi₂Se₃ by over half."], "caution": "Some of these results are doubtful; see the notes after them.", "values": {"sites": {"Bi": {"Vzz_1e21_V_per_m2": -36.8, "asymmetry": 0.1, "Vzz_axis": "towards a neighbouring Te", "isotope": "209Bi", "quadrupole_coupling_size_MHz": 375, "highest_NQR_line_MHz": 62.5}, "Mg": {"Vzz_1e21_V_per_m2": -2.11, "asymmetry": 0.06, "isotope": "25Mg", "quadrupole_coupling_size_MHz": 10.2, "highest_NQR_line_MHz": 3.05}, "Au": {"Vzz_1e21_V_per_m2": 30.1, "asymmetry": 0.83, "isotope": "197Au", "quadrupole_coupling_size_MHz": 398, "highest_NQR_line_MHz": 221}, "Te1": {"Vzz_1e21_V_per_m2": 15.1, "asymmetry": 0.02}, "Te2": {"Vzz_1e21_V_per_m2": -21.4, "asymmetry": 0.12}, "Te3": {"Vzz_1e21_V_per_m2": -39.3, "asymmetry": 0.05}}}, "structure": {"cell": {"a": 8.591, "b": 4.378, "c": 9.516, "beta": 100}, "sites": [["Bi", "2e", 0.1576, 0.25, 0.1848], ["Mg", "2e", 0.6501, 0.25, 0.1609], ["Au", "2e", 0.0984, 0.25, 0.5095], ["Te", "2e", 0.1061, 0.25, 0.8584], ["Te", "2e", 0.5911, 0.25, 0.8547], ["Te", "2e", 0.719, 0.25, 0.4626]], "relaxed_in": "r²SCAN+rVV10", "starting_structure": "a calculated one from the Alexandria database"}, "ground_state": {"method": "r²SCAN+rVV10", "program": "dft", "energy_above_hull_meV_per_atom": 99, "magnetic_order": "none"}, "notes_on_the_results": {"notes": ["The gradients are for atoms at rest. Vzz is the tensor's principal value of largest size. A coupling is the size of eQVzz/h, for the isotope's tabulated quadrupole moment Q (Stone, IAEA, INDC(NDS)-0833, 2021, and for Bi arXiv:2503.19488). A site's number counts its element's sites in the structure's order.", "By Löwdin's projections in the DFT code, Bi's p orbital along the axis of Vzz holds 0.99 electrons, and the two across it 0.81 each on average. These counts move charge from anions to cations, so they compare only between sites with like neighbours, and to about 0.03 electron. In our tests an imbalance of under 0.2 electron followed the gradient poorly.", "The gradient at Au is less sure than the known error says. Those of linear gold(I) were 11 to 38% too small, and those of square-planar gold(III) up to 1.9 mm/s off, most of all where the measured one is near zero.", "At Mg, Au, Te1, Te2 and Te3, a coarser mesh of k-points may change the gradient by up to a quarter, or by 0.04 × 10²¹ V/m² where it is small.", "Where the asymmetry is near 1, Vzz's sign and axis say little."]}, "run_times": {"this_property": ["r²SCAN+rVV10 single point with electric field gradients (12 atoms, 560 k-points): 55 s on 16 vCPUs (Intel Xeon).", "r²SCAN+rVV10 single point with electric field gradients on a coarser k-mesh as a check (12 atoms, 252 k-points): 60 s on 4 vCPUs (Intel Xeon).", "r²SCAN+rVV10 single point (12 atoms, 252 k-points): 30 s on 16 vCPUs (AMD EPYC).", "Together these used 27 vCPU-minutes."]}}